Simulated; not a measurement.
{"material": "PtSeS on WSi₂N₄", "family": "stacked monolayers of unlike semiconductors", "design": {"first": "WSi2N4", "second": "PtSeS"}, "what": "The band offsets of one monolayer on another. The barrier for an electron is the second sheet's conduction edge less the first's, and for a hole the first's valence edge less the second's. Where a sheet's two faces are of different elements, the one named last faces the other sheet. A polar sheet's free structure may be given either way up. No sheet's stability was tested. Structures are Cartesian, in Å.", "method": "Each free sheet is relaxed in r²SCAN+rVV10 within its structure type, after a rough relaxation in PBEsol. Its band edges against the vacuum are HSE06's, with r²SCAN's shift by spin–orbit coupling. A slightly strained common cell, relaxed in r²SCAN+rVV10, adds the dipole that joining makes. It stands for a twisted or incommensurate stack, on which the spacing and binding depend. The sheets' mixing of states and screening of each other are left out, as are excitons, and an alloy is one ordered cell. All is in VASP, without spin polarisation.", "check_against_measurements": {"summary": "No barrier for electrons was scored against a measurement in this family. Five between dichalcogenides of Mo, W or Pt were missed by 0.07 eV on average (Baranowski 2017, Li 2021, Catanzaro 2023, Zhao 2024, Zhang 2025). The one that was found for another sheet, from MoS₂ into BN, is converted from two measurements for holes that disagree (Xing 2020, Huberich 2026), and the calculation is 1.3 eV under their mean. The barrier for holes failed its check, mostly through doubtful measurements that it missed by up to 2.8 eV, as from WSe₂ into SnS₂ (Zribi 2019). It was 0.4 to 0.5 eV too small into BN from three dichalcogenides (Ulstrup 2019, Sushko 2020, Magorrian 2022), and 0.4 too large from MoSe₂ into PbI₂ (Xiao 2020). From WS₂ into GaS it is 0.97 eV, against 0.58 for stoichiometric GaS and 0.92 for a sulphur-poor film (Lu 2021). The least change below is a guess from those misses. No binding energy was checked.", "properties": {"barrier for electrons": {"bar": "unchecked", "least_change_taken_as_resolved": "0.6 eV"}}, "failed": {"barrier for holes": "an error in a change of 1.12 eV, against a bar of 0.35 and 1.07 for predicting no change, mostly through three doubtful measurements among nine"}}, "first": {"name": "WSi2N4", "formula": "WSi2N4", "structure_type": "seven planes, like MoSi₂N₄", "edges_against_the_facing_vacuum_eV": {"r2SCAN": {"valence": -5.199, "conduction": -2.913}, "HSE06": {"valence": -5.583, "conduction": -2.824}, "HSE06_with_spin_orbit_shift": {"valence": -5.598, "conduction": -2.868}}, "edges_in_this_cell's_zone": ["Γ", "K"], "gap_eV": 2.73, "least_direct_gap_eV": 2.76, "vacuum_rise_from_far_to_facing_side_eV": 0.0, "before_relaxing": {"symbols": ["N", "Si", "N", "W", "N", "Si", "N"], "cell": [[2.9484, 0.0, 0.0], [-1.4742, 2.553389, 0.0], [0.0, 0.0, 21.318539]], "positions": [[1.4742, 0.85113, 7.0], [0.0, 1.70226, 7.643982], [0.0, 1.70226, 9.463982], [0.0, 0.0, 10.659269], [0.0, 1.70226, 11.854557], [0.0, 1.70226, 13.674557], [1.4742, 0.85113, 14.318539]]}, "relaxed": {"symbols": ["N", "Si", "N", "W", "N", "Si", "N"], "cell": [[2.895136, 0.0, 0.0], [-1.447568, 2.507261, 0.0], [0.0, 0.0, 20.969224]], "positions": [[1.447568, 0.835754, 7.0], [0.0, 1.671507, 7.492922], [0.0, 1.671507, 9.227917], [0.0, -0.0, 10.484612], [0.0, 1.671507, 11.741307], [0.0, 1.671507, 13.476302], [1.447568, 0.835754, 13.969224]]}}, "second": {"name": "PtSeS", "formula": "PtSeS", "structure_type": "octahedra, like CdI₂", "edges_against_the_facing_vacuum_eV": {"r2SCAN": {"valence": -6.623, "conduction": -4.838}, "HSE06": {"valence": -6.923, "conduction": -4.655}, "HSE06_with_spin_orbit_shift": {"valence": -6.786, "conduction": -4.675}}, "edges_in_this_cell's_zone": ["Γ", "0.45 Å⁻¹ from Γ"], "gap_eV": 2.111, "least_direct_gap_eV": 2.29, "vacuum_rise_from_far_to_facing_side_eV": 0.744, "before_relaxing": {"symbols": ["S", "Pt", "Se"], "cell": [[3.4463, 0.0, 0.0], [-1.72315, 2.984583, 0.0], [0.0, 0.0, 16.970596]], "positions": [[-0.0, 1.989722, 7.0], [0.0, 0.0, 8.359818], [1.72315, 0.994861, 9.970596]]}, "relaxed": {"symbols": ["S", "Pt", "Se"], "cell": [[3.606292, 0.0, 0.0], [-1.803146, 3.12314, 0.0], [0.0, 0.0, 16.576884]], "positions": [[-0.0, 2.082093, 7.0], [-0.0, 0.0, 8.224162], [1.803146, 1.041047, 9.576884]]}}, "alignment": "type II, with electrons in PtSeS and holes in WSi₂N₄, 1.09 eV apart", "barriers_from_first_into_second_eV": {"electron": -1.638, "hole": 1.018}, "stack": {"principal_strains": [[0.0184, 0.0184], [-0.0174, -0.0174]], "spacing_A": 3.306, "rigid_binding_meV_per_A2": 17.77, "rise_of_second_sheet_by_the_dipole_eV": 0.169, "before_relaxing": {"symbols": ["N", "Si", "N", "W", "N", "Si", "N", "N", "Si", "N", "W", "N", "Si", "N", "N", "Si", "N", "W", "N", "Si", "N", "N", "Si", "N", "W", "N", "Si", "N", "N", "Si", "N", "W", "N", "Si", "N", "N", "Si", "N", "W", "N", "Si", "N", "N", "Si", "N", "W", "N", "Si", "N", "N", "Si", "N", "W", "N", "Si", "N", "N", "Si", "N", "W", "N", "Si", "N", "N", "Si", "N", "W", "N", "Si", "N", "N", "Si", "N", "W", "N", "Si", "N", "N", "Si", "N", "W", "N", "Si", "N", "N", "Si", "N", "W", "N", "Si", "N", "S", "Pt", "Se", "S", "Pt", "Se", "S", "Pt", "Se", "S", "Pt", "Se", "S", "Pt", "Se", "S", "Pt", "Se", "S", "Pt", "Se", "S", "Pt", "Se", "S", "Pt", "Se"], "cell": [[10.630419, 0.0, 0.0], [-5.315208, 9.206213, 0.0], [0.0, 0.0, 26.741108]], "positions": [[-2.862035, 6.845645, 7.0], [-1.226586, 7.317759, 7.492922], [-1.226586, 7.317759, 9.227917], [-2.453172, 8.498043, 10.484612], [-1.226586, 7.317759, 11.741307], [-1.226586, 7.317759, 13.476302], [-2.862035, 6.845645, 13.969224], [1e-06, 6.137475, 7.0], [1.63545, 6.609589, 7.492922], [1.63545, 6.609589, 9.227917], [0.408863, 7.789872, 10.484612], [1.63545, 6.609589, 11.741307], [1.63545, 6.609589, 13.476302], [1e-06, 6.137475, 13.969224], [2.862037, 5.429305, 7.0], [4.497485, 5.901419, 7.492922], [4.497485, 5.901419, 9.227917], [3.270899, 7.081702, 10.484612], [4.497485, 5.901419, 11.741307], [4.497485, 5.901419, 13.476302], [2.862037, 5.429305, 13.969224], [5.724072, 4.721135, 7.0], [7.359521, 5.193249, 7.492922], [7.359521, 5.193249, 9.227917], [6.132935, 6.373532, 10.484612], [7.359521, 5.193249, 11.741307], [7.359521, 5.193249, 13.476302], [5.724072, 4.721135, 13.969224], [-2.04431, 4.012964, 7.0], [-0.408862, 4.485078, 7.492922], [-0.408862, 4.485078, 9.227917], [-1.635448, 5.665362, 10.484612], [-0.408862, 4.485078, 11.741307], [-0.408862, 4.485078, 13.476302], [-2.04431, 4.012964, 13.969224], [0.817725, 3.304794, 7.0], [2.453174, 3.776908, 7.492922], [2.453174, 3.776908, 9.227917], [1.226587, 4.957192, 10.484612], [2.453174, 3.776908, 11.741307], [2.453174, 3.776908, 13.476302], [0.817725, 3.304794, 13.969224], [3.679761, 2.596624, 7.0], [5.315209, 3.068738, 7.492922], [5.315209, 3.068738, 9.227917], [4.088623, 4.249021, 10.484612], [5.315209, 3.068738, 11.741307], [5.315209, 3.068738, 13.476302], [3.679761, 2.596624, 13.969224], [6.541797, 1.888454, 7.0], [8.177245, 2.360568, 7.492922], [8.177245, 2.360568, 9.227917], [6.950659, 3.540851, 10.484612], [8.177245, 2.360568, 11.741307], [8.177245, 2.360568, 13.476302], [6.541797, 1.888454, 13.969224], [9.403832, 1.180283, 7.0], [0.408862, 1.652397, 7.492922], [0.408862, 1.652397, 9.227917], [-0.817724, 2.832681, 10.484612], [0.408862, 1.652397, 11.741307], [0.408862, 1.652397, 13.476302], [9.403832, 1.180283, 13.969224], [1.635449, 0.472113, 7.0], [3.270898, 0.944227, 7.492922], [3.270898, 0.944227, 9.227917], [2.044312, 2.124511, 10.484612], [3.270898, 0.944227, 11.741307], [3.270898, 0.944227, 13.476302], [1.635449, 0.472113, 13.969224], [-0.817723, 8.970156, 7.0], [6.132934, 0.236057, 7.492922], [6.132934, 0.236057, 9.227917], [4.906347, 1.41634, 10.484612], [6.132934, 0.236057, 11.741307], [6.132934, 0.236057, 13.476302], [-0.817723, 8.970156, 13.969224], [2.044313, 8.261986, 7.0], [3.679761, 8.7341, 7.492922], [3.679761, 8.7341, 9.227917], [7.768383, 0.70817, 10.484612], [3.679761, 8.7341, 11.741307], [3.679761, 8.7341, 13.476302], [2.044313, 8.261986, 13.969224], [4.906348, 7.553816, 7.0], [-4.088622, 8.025929, 7.492922], [-4.088622, 8.025929, 9.227917], [0.0, 0.0, 10.484612], [-4.088622, 8.025929, 11.741307], [-4.088622, 8.025929, 13.476302], [4.906348, 7.553816, 13.969224], [-1.461736, 5.284563, 17.164224], [-3.233472, 6.307475, 18.388386], [7.396947, 4.26165, 19.741108], [2.081737, 5.284563, 17.164224], [0.310001, 6.307475, 18.388386], [0.310001, 4.26165, 19.741108], [5.62521, 5.284563, 17.164224], [3.853474, 6.307475, 18.388386], [3.853474, 4.26165, 19.741108], [0.31, 2.215825, 17.164224], [-1.461736, 3.238738, 18.388386], [9.168683, 1.192912, 19.741108], [3.853473, 2.215825, 17.164224], [2.081737, 3.238738, 18.388386], [2.081737, 1.192912, 19.741108], [7.396946, 2.215825, 17.164224], [5.62521, 3.238738, 18.388386], [5.62521, 1.192912, 19.741108], [-3.233472, 8.353301, 17.164224], [0.31, 0.17, 18.388386], [5.625211, 7.330388, 19.741108], [0.310001, 8.353301, 17.164224], [3.853473, 0.17, 18.388386], [-1.461735, 7.330388, 19.741108], [3.853474, 8.353301, 17.164224], [7.396946, 0.17, 18.388386], [2.081738, 7.330388, 19.741108]]}, "relaxed": {"symbols": ["N", "Si", "N", "W", "N", "Si", "N", "N", "Si", "N", "W", "N", "Si", "N", "N", "Si", "N", "W", "N", "Si", "N", "N", "Si", "N", "W", "N", "Si", "N", "N", "Si", "N", "W", "N", "Si", "N", "N", "Si", "N", "W", "N", "Si", "N", "N", "Si", "N", "W", "N", "Si", "N", "N", "Si", "N", "W", "N", "Si", "N", "N", "Si", "N", "W", "N", "Si", "N", "N", "Si", "N", "W", "N", "Si", "N", "N", "Si", "N", "W", "N", "Si", "N", "N", "Si", "N", "W", "N", "Si", "N", "N", "Si", "N", "W", "N", "Si", "N", "S", "Pt", "Se", "S", "Pt", "Se", "S", "Pt", "Se", "S", "Pt", "Se", "S", "Pt", "Se", "S", "Pt", "Se", "S", "Pt", "Se", "S", "Pt", "Se", "S", "Pt", "Se"], "cell": [[10.630419, 0.0, 0.0], [-5.315208, 9.206213, 0.0], [0.0, 0.0, 26.862526]], "positions": [[-2.862207, 6.844833, 7.000424], [-1.22669, 7.317129, 7.475202], [-1.226691, 7.317655, 9.214412], [-2.453484, 8.497872, 10.455747], [-1.226716, 7.317676, 11.699161], [-1.22697, 7.316979, 13.438258], [-2.861468, 6.841783, 13.909701], [5e-06, 6.137363, 7.00048], [1.635044, 6.609915, 7.475119], [1.63558, 6.609982, 9.214328], [0.40874, 7.789658, 10.456067], [1.635499, 6.610158, 11.697901], [1.636335, 6.610661, 13.436574], [0.001553, 6.138831, 13.909863], [2.861074, 5.42933, 7.000013], [4.496427, 5.901137, 7.474419], [4.497414, 5.901963, 9.213084], [3.271309, 7.082313, 10.455843], [4.498681, 5.902159, 11.695088], [4.500324, 5.90109, 13.432479], [2.866286, 5.431015, 13.898915], [5.723324, 4.720693, 7.000309], [7.359123, 5.192843, 7.474468], [7.359808, 5.193302, 9.213515], [6.133521, 6.374149, 10.455034], [7.360776, 5.193231, 11.696487], [7.360351, 5.190701, 13.434545], [5.724793, 4.716228, 13.895503], [-2.043837, 4.013579, 7.0], [-0.408401, 4.485144, 7.475151], [-0.409097, 4.484798, 9.21447], [-1.635272, 5.665473, 10.455934], [-0.40945, 4.485789, 11.698848], [-0.408689, 4.486737, 13.437895], [-2.044522, 4.010763, 13.908276], [0.818355, 3.30496, 7.000271], [2.453547, 3.776631, 7.474145], [2.452648, 3.776884, 9.212902], [1.226186, 4.957622, 10.455383], [2.45237, 3.77816, 11.693686], [2.454005, 3.779892, 13.430766], [0.820468, 3.310244, 13.906107], [3.680429, 2.596037, 7.000326], [5.315243, 3.068614, 7.474945], [5.315521, 3.068357, 9.21303], [4.088472, 4.249413, 10.453679], [5.315186, 3.067814, 11.692336], [5.31399, 3.067423, 13.428357], [3.678653, 2.599529, 13.893608], [6.541916, 1.889097, 7.000165], [8.177505, 2.361533, 7.47492], [8.177542, 2.360384, 9.214122], [6.951271, 3.540564, 10.455035], [8.177153, 2.360035, 11.699434], [8.175424, 2.359052, 13.439096], [6.536527, 1.886907, 13.901432], [9.403855, 1.180786, 7.000514], [0.409324, 1.652534, 7.475027], [0.408269, 1.652227, 9.21404], [-0.817964, 2.832453, 10.456675], [0.408104, 1.652823, 11.700003], [0.408782, 1.655418, 13.440662], [9.403048, 1.180655, 13.913291], [1.635852, 0.471724, 7.000145], [3.271624, 0.943374, 7.474575], [3.27074, 0.943663, 9.21343], [2.043365, 2.124284, 10.454933], [3.270052, 0.943515, 11.696196], [3.269148, 0.945295, 13.43438], [1.635102, 0.474879, 13.909132], [-0.817246, 8.96918, 7.000389], [6.132948, 0.236432, 7.474723], [6.133439, 0.235656, 9.213881], [4.906199, 1.415354, 10.454684], [6.132196, 0.234467, 11.697846], [6.130254, 0.234635, 13.436716], [-0.821832, 8.970982, 13.907179], [2.043775, 8.262416, 7.000522], [3.679359, 8.734422, 7.47523], [3.680066, 8.734398, 9.214274], [7.768696, 0.707683, 10.45673], [3.680579, 8.73397, 11.700884], [3.680567, 8.733312, 13.441974], [2.043338, 8.262313, 13.910412], [4.905759, 7.553664, 7.000173], [-4.088765, 8.025388, 7.474929], [-4.088762, 8.026382, 9.21378], [2.8e-05, 0.000198, 10.456863], [-4.087795, 8.026415, 11.699351], [-4.08651, 8.025495, 13.439694], [4.90982, 7.551116, 13.908621], [-1.458815, 5.287922, 17.210042], [-3.233248, 6.308432, 18.467612], [7.398557, 4.261952, 19.858351], [2.076, 5.284547, 17.212186], [0.309711, 6.307748, 18.46984], [0.311126, 4.261668, 19.86115], [5.622279, 5.290668, 17.214898], [3.851436, 6.308562, 18.467316], [3.852779, 4.261921, 19.858255], [0.309918, 2.212105, 17.210286], [-1.460296, 3.23912, 18.466292], [9.170354, 1.193061, 19.859936], [3.855482, 2.211189, 17.216802], [2.080617, 3.237414, 18.466877], [2.081147, 1.19142, 19.859121], [7.40362, 2.218289, 17.211738], [5.626073, 3.239611, 18.466809], [5.624211, 1.193192, 19.859594], [-3.233755, 8.349725, 17.2098], [0.309475, 0.168637, 18.464537], [5.624309, 7.329819, 19.859743], [0.312874, 8.351778, 17.210158], [3.853993, 0.16831, 18.467535], [-1.462081, 7.330121, 19.862526], [3.847585, 8.355433, 17.209817], [7.39756, 0.170755, 18.467837], [2.080993, 7.332418, 19.861993]]}}, "run_times": ["r²SCAN+rVV10 relaxation of a free sheet in VASP, on 11×11 k-points (7 atoms): 219 s on 16 vCPUs (AMD EPYC).", "r²SCAN and HSE06 bands of a free sheet in VASP, on 18×18 k-points, 2 runs (3 to 7 atoms): 274 to 476 s each on 16 vCPUs (AMD EPYC, Intel Xeon).", "r²SCAN bands of a free sheet with spin–orbit coupling in VASP, on 36×36 k-points, 2 runs (3 to 7 atoms): 374 to 925 s each on 16 vCPUs (AMD EPYC, Intel Xeon).", "r²SCAN+rVV10 relaxation of a free sheet in VASP, on 9×9 k-points (3 atoms): 334 s on 16 vCPUs (Intel Xeon).", "r²SCAN+rVV10 search for the stack's spacing in VASP, on 2×2 k-points (118 atoms): 913 s on 60 vCPUs (AMD EPYC).", "r²SCAN+rVV10 relaxation of the stack in VASP, on 2×2 k-points (118 atoms): 1,844 s on 60 vCPUs (AMD EPYC).", "r²SCAN+rVV10 energy and dipole of the stack in VASP, on 2×2 k-points (118 atoms): 678 s on 60 vCPUs (AMD EPYC).", "r²SCAN+rVV10 energy and dipole of the stack's lower sheet in VASP, on 2×2 k-points (91 atoms): 341 s on 60 vCPUs (Intel Xeon).", "r²SCAN+rVV10 energy and dipole of the stack's upper sheet in VASP, on 2×2 k-points (27 atoms): 135 s on 60 vCPUs (AMD EPYC)."]}